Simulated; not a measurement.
{"formula": "Mg2Ga2Al3", "space_group": "C2/m", "property": "electric field gradients and quadrupole couplings", "method": {"name": "r²SCAN", "program": "dft", "known_error": "In our tests on 74 crystals, 83 quadrupole couplings of various elements lay typically 10% from the measured ones, and within 25% four times in five, though small ones can be far off."}, "notes": ["The gradients are for atoms at rest. Vzz is the tensor's principal value of largest size. A coupling is the size of eQVzz/h, for the isotope's tabulated quadrupole moment Q (Stone, IAEA, INDC(NDS)-0833, 2021). A site's number counts its element's sites in the structure's order."], "caution": "Some of these results are doubtful; see the notes after them.", "structure": {"cell": {"a": 9.494, "b": 4.025, "c": 6.678, "beta": 94.78}, "sites": [["Mg", "4i", 0.3816, 0, 0.6767], ["Ga", "4i", 0.0943, 0, 0.6424], ["Al", "2a", 0, 0, 0], ["Al", "4i", 0.3111, 0, 0.1258]], "relaxed_in": "r²SCAN", "starting_structure": "a calculated one from the Alexandria database"}, "values": {"sites": {"Mg": {"Vzz_1e21_V_per_m2": -0.84, "asymmetry": 0.26, "isotope": "25Mg", "quadrupole_coupling_size_MHz": 4.03, "highest_NQR_line_MHz": 1.19}, "Ga": {"Vzz_1e21_V_per_m2": 2.38, "asymmetry": 0.64, "isotope": "69Ga", "quadrupole_coupling_size_MHz": 9.86, "highest_NQR_line_MHz": 5.26}, "Al1": {"Vzz_1e21_V_per_m2": -1.41, "asymmetry": 0.39, "Vzz_axis": "towards a neighbouring Ga", "isotope": "27Al", "quadrupole_coupling_size_MHz": 5.0, "highest_NQR_line_MHz": 1.46}, "Al2": {"Vzz_1e21_V_per_m2": 0.95, "asymmetry": 0.5, "Vzz_axis": "at 83° to its shortest bond (to Ga)", "isotope": "27Al", "quadrupole_coupling_size_MHz": 3.38, "highest_NQR_line_MHz": 0.97}}}, "ground_state": {"method": "r²SCAN", "program": "dft", "energy_above_hull_meV_per_atom": 47, "magnetic_order": "none"}, "notes_on_the_results": {"notes": ["By Löwdin's projections, Al1's p orbital along the axis of Vzz holds 0.75 electrons, and the two across it 0.77 each on average; Al2's p orbital along the axis of Vzz holds 0.79 electrons, and the two across it 0.74 each on average. These counts move charge from anions to cations, so they compare only between sites with like neighbours, and to about 0.03 electron. In our tests an imbalance of under 0.2 electron followed the gradient poorly.", "At Mg and Ga, a coarser mesh of k-points may change the gradient by up to a quarter, or by 0.04 × 10²¹ V/m² where it is small."]}, "run_times": {"this_property": ["r²SCAN single point with electric field gradients, 2 runs (7 atoms): 10 s (1,600 k-points) and 17 s (3,200 k-points) on 16 vCPUs (AMD EPYC).", "r²SCAN single point (7 atoms, 768 k-points): 9 s on 16 vCPUs (AMD EPYC).", "Together these used 9.6 vCPU-minutes."]}}